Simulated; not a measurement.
{"formula": "Mg2Pt2ZnSi", "space_group": "Ibam", "property": "electric field gradients and quadrupole couplings", "method": {"name": "r²SCAN", "program": "dft", "known_error": "These runs use's own PAW data, which differ from the ground state's."}, "notes": ["The gradients are for atoms at rest. Vzz is the tensor's principal value of largest size. A coupling is the size of eQVzz/h, for the isotope's tabulated quadrupole moment Q (Stone, IAEA, INDC(NDS)-0833, 2021).", "Spin–orbit coupling is left out, which can move the gradients at and beside Pt. In our tests it moved some heavy elements' by next to nothing, and Bi's in Bi₂Se₃ by over half.", "We haven't compared a gradient at Pt with measurement, so the known error doesn't cover it."], "caution": "Some of these results are doubtful; see the notes after them.", "values": {"sites": {"Mg": {"Vzz_1e21_V_per_m2": 0.51, "asymmetry": 0.91, "isotope": "25Mg", "quadrupole_coupling_size_MHz": 2.46, "highest_NQR_line_MHz": 0.66}, "Pt": {"Vzz_1e21_V_per_m2": -13.2, "asymmetry": 0.11, "Vzz_axis": "at 35° to its shortest bond (to Si)"}, "Zn": {"Vzz_1e21_V_per_m2": 0.77, "asymmetry": 0.67, "isotope": "67Zn", "quadrupole_coupling_size_MHz": 2.26, "highest_NQR_line_MHz": 0.632}, "Si": {"Vzz_1e21_V_per_m2": -2.67, "asymmetry": 0.59}}}, "structure": {"cell": {"a": 5.358, "b": 14.249, "c": 5.238}, "sites": [["Mg", "8j", 0.1923, 0.1867, 0], ["Pt", "8j", 0.1996, 0.383, 0], ["Zn", "4a", 0, 0, 0.25], ["Si", "4b", 0.5, 0, 0.25]], "relaxed_in": "r²SCAN", "starting_structure": "a calculated one from the Alexandria database"}, "ground_state": {"method": "r²SCAN", "program": "dft", "energy_above_hull_meV_per_atom": 94, "magnetic_order": "none"}, "notes_on_the_results": {"notes": ["Among the atoms of Pt, Vzz lies along 2 different directions.", "By Löwdin's projections in the DFT code, Pt's d orbitals hold 9.28 electrons, and dxy + dx²−y² − (dxz + dyz)/2 − dz² is +0.10, with z along the axis of Vzz. These counts move charge from anions to cations, so they compare only between sites with like neighbours, and to about 0.03 electron. A positive imbalance makes Vzz more positive, but uneven p orbitals, which aren't counted, often outweigh it.", "The gradient at Pt is what is left of large parts that cancel.", "At Mg, Zn and Si, a coarser mesh of k-points may change the gradient by up to a quarter, or by 0.04 × 10²¹ V/m² where it is small.", "Where the asymmetry is near 1, Vzz's sign and axis say little."]}, "run_times": {"this_property": ["r²SCAN single point with electric field gradients (12 atoms, 864 k-points): 1.9 min on 4 vCPUs (Intel Xeon).", "r²SCAN single point with electric field gradients on a coarser k-mesh as a check (12 atoms, 480 k-points): 58 s on 4 vCPUs (Intel Xeon).", "r²SCAN single point (12 atoms, 480 k-points): 17 s on 16 vCPUs (Intel Xeon).", "Together these used 16 vCPU-minutes."]}}